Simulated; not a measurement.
{"formula": "Sc5PtIn4", "space_group": "P4/mmm", "property": "plasma frequency and Fermi velocity", "method": {"name": "r²SCAN", "program": "The DFT code and BoltzTraP2 26.3.1", "known_error": "In our tests on 28 metals, its plasma frequencies missed the measured ones by 13% in the median and were mostly too high, most of all in the magnets Fe and FeSn, at 1.7 and 2.6 times the measured."}, "notes": ["BoltzTraP2 interpolated the bands from 675 irreducible k-points. The sums over the Fermi surface are at 300 K, without spin–orbit coupling. The plasma frequency is Drude's, unscreened. All electrons are taken to have one mean free path λ, which isn't calculated. Correlations that make electrons heavier are left out.", "These are the figures of the magnetic order that is given, and can change much with that order.", "The remaining notes are on the crystal's structure and ground state.", "r²SCAN can give a metal moments that are too large, or that the real one lacks, and can choose the wrong order."], "caution": "The crystal's structure or ground state is in some doubt; see the notes after the results.", "structure": {"cell": {"a": 3.239, "c": 20.501}, "sites": [["Sc", "1a", 0, 0, 0], ["Sc", "2g", 0, 0, 0.21], ["Sc", "2g", 0, 0, 0.4202], ["Pt", "1d", 0.5, 0.5, 0.5], ["In", "2h", 0.5, 0.5, 0.1049], ["In", "2h", 0.5, 0.5, 0.3138]], "relaxed_in": "r²SCAN", "starting_structure": "a calculated one from the Alexandria database"}, "values": {"plasma_frequency_eV": 3.98, "rms_fermi_velocity_1e5_m_per_s": 4.65, "resistivity_times_mean_free_path_1e-16_ohm_m2": 16.0, "lowest_plasma_frequency_eV": 3.54, "highest_plasma_frequency_eV": 4.18, "resistivity_times_mean_free_path_along_best_axis_1e-16_ohm_m2": 14.7, "resistivity_times_mean_free_path_along_worst_axis_1e-16_ohm_m2": 19.4, "spin_polarisation_of_current_percent": 1}, "ground_state": {"method": "r²SCAN", "program": "dft", "energy_above_hull_meV_per_atom": 35, "magnetic_order": "ferrimagnetic", "kind_of_order_is_decided_in_this_method": false}, "notes_on_the_results": {"notes": ["The plasma frequency is 4.18 eV in the ab plane and 3.54 along c, with a root mean square of 3.98.", "The resistivity times λ is 14.7 × 10⁻¹⁶ Ω m² in the ab plane and 19.4 along c, with a harmonic mean of 16.0.", "The mean plasma frequency is 2.83 eV for the majority spin and 2.80 eV for the minority spin, which add in squares. In these sums the two spins have 0.30 and 0.30 states per eV and atom, with root-mean-square velocities of 4.65 and 4.65 × 10⁵ m/s. With one relaxation time, the current's spin polarisation is 1%, in favour of the majority spin.", "The remaining notes are on the crystal's structure and ground state.", "The magnetic order is undecided, since the lowest states are too close to rank with confidence."]}, "run_times": {"this_property": ["r²SCAN single point with band energies, 7 runs (10 atoms, 484 k-points, spin-polarised): from 16 s (bands at 56 k-points) to 44 s (bands at 675 k-points) on 16 vCPUs (AMD EPYC), summing to 3.6 min.", "BoltzTraP2, band interpolation and Boltzmann transport, 4 runs (10 atoms, 18 bands): from 9 s (56 irreducible k-points) to 19 s (675 irreducible k-points) on 4 vCPUs (AMD EPYC), summing to 56 s.", "Together these used 61 vCPU-minutes."]}}